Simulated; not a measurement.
{"formula": "SrO2", "space_group": "Pnma", "property": "point defect", "of": {"defect": "F on O's site", "site": ["O", "4c", 0.3705, 0.25, 0.574]}, "method": {"name": "HSE06 supercell at one k-point, with the atoms held where r²SCAN left them after a search in PBEsol, and corrected for its size", "program": "VASP 6.6.1, with our DFT code for the band gap and the permittivities, and pydefect 0.10.1 for the correction", "known_error": "Twenty donors' levels were 0.13 eV from measured ones on average, but the eight deeper than 0.1 eV were 0.3 off and the worst 1.2; it binds localised holes less deeply than our study in r²SCAN, by up to 2 eV in the widest gaps."}, "notes": ["Charges from +1 to −1 were calculated, in a supercell of 48 atoms whose images lie 9.8 Å apart. There, at one mean-value k-point, away from Γ, VASP relaxed nine defect structures with PBEsol, and then, with r²SCAN, the best at each charge that the defect held. A relaxation stops, often at its first step in the second functional, once it is predicted to gain under 4 meV more in the first or 8 meV in the second, and that gain is counted. One that runs out of steps may have up to 50 meV left. The size correction (after Kumagai and Oba) uses a static permittivity of 7.8 to 10.2 by axis. Of two sites it is on the one that is lowest at a charge of +1, by 0.02 eV in PBEsol. Its other charges were started only there, and on another site its levels may differ.", "Only the nearest neighbours are listed, so longer bonds may be left out.", "The remaining notes are on the crystal's structure and ground state.", "The crystal's structure is within 0.1 Å of space group Immm.", "The gap in r²SCAN is typically 20 to 30% too narrow, by our tests."], "caution": "Some of these results are doubtful; see the notes after them.", "structure": {"cell": {"a": 8.462, "b": 4.896, "c": 4.402}, "sites": [["Sr", "4c", 0.125, 0.25, 0.2427], ["O", "4c", 0.3705, 0.25, 0.574], ["O", "4c", 0.3798, 0.25, 0.9135]], "relaxed_in": "r²SCAN", "starting_structure": "a calculated one from the Materials Project"}, "values": {"host_band_gap_eV": 4.25, "stable_charges": [0, -1], "further_charges_may_be_stable": true, "transition_levels": [{"charges": "0/-1", "above_valence_band_eV": 0.81, "below_conduction_band_eV": 3.44}]}, "ground_state": {"method": "r²SCAN", "program": "our DFT code", "energy_above_hull_meV_per_atom": 23, "magnetic_order": "none"}, "notes_on_the_results": {"notes": ["VASP then ran HSE06 on two of the defect's structures and on the perfect cell, with the atoms held. Those are the states that were stable in r²SCAN or might become so, and the hybrid hasn't tested any other charge. The valence-band top is the perfect cell's highest level, moved by r²SCAN's step from its k-point to the true top, and the gap of 4.3 eV is HSE06's by our DFT code.", "As the Fermi level rises through the gap, the defect's charge goes from 0 to −1. (0/−1) lies 0.81 eV above the valence-band top and 3.44 eV below the conduction-band bottom. No positive state was found to be stable in the gap (but no starting structure put a second hole into the first one's distortion).", "Counting from the valence-band top, the study from r²SCAN's energies, in the same gap, has (0/−1) at 1.62 eV. That study's energy at a charge of 0 isn't plain r²SCAN's, whose self-interaction tends to spread a carrier. The trapped hole's energy is taken from its orbital, as calculated in the same structure without that carrier.", "At a charge of 0, with one unpaired electron and 91% of the atoms' spin on two O, it has 5 O at 2.35 to 2.86 Å and 4 Sr at 2.39 to 2.61 Å, where O had 1 O at 1.50 Å and 3 Sr at 2.54 to 2.57 Å (of which 1 O is now 2.95 Å away), and lies 1.6 Å off the site. At a charge of −1, it has 4 Sr at 2.33 to 2.62 Å and 5 O at 2.35 to 2.83 Å, where O had 1 O at 1.50 Å and 2 Sr at 2.54 to 2.57 Å (of which 1 O is now 2.91 Å away), and lies 1.6 Å off the site.", "With self-interaction taken out, the study in r²SCAN traps a hole 1.62 eV from the valence-band top, at a charge of 0. Methods can differ by half an eV or more on such a carrier, even on one structure.", "HSE06 often makes so wide a gap too narrow, by a few tenths of an eV or, in the widest, by over 2 eV, so levels may lie further from one edge or both than is given, and one just inside the true gap may be missed.", "The remaining notes are on the crystal's structure and ground state.", "The crystal's relaxation moved far from the starting structure.", "The crystal lies 23 meV per atom above another structure of this formula, one from OQMD in space group C2/c.", "Another structure of this formula, a measured one (COD 1010114) in space group I4/mmm, lies 13 meV per atom below the crystal."]}, "run_times": {"this_property": ["Our DFT code, r²SCAN single point, 2 runs (12 atoms): 8 s (48 k-points) and 10 s (216 k-points) on 4 vCPUs (AMD EPYC).", "Our DFT code, HSE06 single point with band energies (12 atoms, 75 k-points, bands at 3 k-points): 46 s on 16 vCPUs (AMD EPYC).", "Our DFT code, r²SCAN single point with band energies (12 atoms, 108 k-points, bands at 4 k-points): 9 s on 4 vCPUs (AMD EPYC).", "Our DFT code, r²SCAN DFPT Γ-point phonons, permittivity and Born charges with their ground state (12 atoms, 72 k-points, further k-points of its own for the field's response): 20 s on 16 vCPUs (AMD EPYC).", "pydefect, finite-size charge corrections, 21 runs: 2 to 4 s each on 4 vCPUs (AMD EPYC), summing to 57 s.", "Its runs, timed or not, include those on the perfect crystal, and the semilocal search for the defect's structures."]}}